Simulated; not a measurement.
{"formula": "Ga3Sn", "space_group": "Cmcm", "property": "optical response and colour of a metal", "method": {"name": "r²SCAN", "program": "dft", "known_error": "In our tests on 21 metals, its reflectance near 633 nm missed the measured one by 4 percentage points in the median, but by 19 to 28 in copper, TiN and AuAl₂, and in an earlier test by 38 in VN."}, "notes": ["The spectrum is that of independent particles, without local fields or spin–orbit coupling. The free electrons' damping isn't calculated, but taken as 0.1 eV. The transitions between bands are smeared by 0.1 eV, and their lifetimes, which would smooth peaks and dips, are left out.", "A reflectance is a flat surface's at normal incidence, and the colour is that of its mirror reflection in daylight. They and ε are means over polarisations. The film is free-standing and has that mean ε, and the sunlight is AM1.5G. The sphere is far smaller than the wavelength, and a value for a range is a mean over photon energy. The dip is the lowest clear local minimum from 390 to 750 nm, and its place is only rough.", "The lowest plasmon is taken as the first energy at which ε₁ rises through zero with an ε₂ under 2, or under 5 if that zero is sharp. The strongest peak of energy loss can lie far higher. Over 8 eV ε₁ often grazes zero, so the plasmon can be many eV wide, and another zero could have counted. Its energy hasn't been tested against measurement.", "The remaining notes are on the crystal's structure and ground state.", "r²SCAN puts grey tin, the reference for Sn, about 0.1 eV per atom too far below white tin, the metal (against the real difference in Mehl et al., arXiv:2010.07168). So a metal's formation energy can be about 0.1 eV too high for each Sn atom, as our fit to measured intermetallics also finds, with a wide scatter. That changes its energy above the hull only where elemental Sn is a competing phase."], "values": {"unscreened_plasma_energy_of_free_electrons_eV": 10.05, "least_unscreened_plasma_energy_over_polarisations_eV": 9.31, "polarisation_of_plasmon_and_onset": "along c", "lowest_plasmon_eV": 13.59, "interband_onset_eV": null, "reflectance_percent": {"450 nm": 88, "550 nm": 84, "633 nm": 86, "650 nm": 86}, "permittivity_at_633_nm": {"ε1": -41, "ε2": 25}, "dip_in_reflectance": {"wavelength_nm": 570, "reflectance_percent": 84}, "interband_ε2": {"0.5 eV": 144, "0.75 eV": 95, "1 eV": 48, "1.25 eV": 40, "1.5 eV": 33, "2 eV": 23, "3 eV": 7.9, "5 eV": 1.7}, "plasmonic_quality_−ε1/ε2_at_633_nm": 1.7, "colour_CIELAB": {"L*": 94, "a*": 1, "b*": -2, "C*": 2}, "sunlight_absorbed_by_an_opaque_piece_percent": 11, "daylight_through_a_10_nm_film_percent": 10, "width_of_hyperbolic_range_eV": 0.0, "absorption_of_a_small_sphere_in_water_um2_per_um3": {"400 to 700 nm": 3.9, "700 to 1350 nm": 0.97}, "mean_interband_ε2_from_800_to_2500_nm": 68}, "structure": {"cell": {"a": 5.224, "b": 10.77, "c": 5.834}, "sites": [["Ga", "4c", 0, 0.1595, 0.25], ["Ga", "8f", 0, 0.3765, 0.5158], ["Sn", "4c", 0, 0.8848, 0.25]], "relaxed_in": "r²SCAN", "starting_structure": "a calculated one from the Alexandria database"}, "ground_state": {"method": "r²SCAN", "program": "dft", "energy_above_hull_meV_per_atom": 153, "magnetic_order": "none"}, "notes_on_the_results": {"notes": ["The free electrons' plasma energy is 10.05 eV (10.2 along a, 9.3 along b and 10.6 along c). The plasmon is given for light polarised along c, where the crystal conducts best. With the transitions between bands, the lowest plasmon lies at 13.59 eV, where that polarisation's ε₁ rises through zero and ε₂, with the free electrons' part, is 0.08.", "For light polarised along c, the ε₂ of the transitions between bands is already over 1 at 0.3 eV, the lowest energy that is looked at, so no onset is given. A clear window, in which it stays under 1 just above the plasmon, is looked for only where the plasmon lies under 5 eV.", "At 633 nm, depending on the polarisation, it reflects 84% along a, 84% along b and 89% along c, a contrast of 5 points.", "The absorption of a small sphere of it in water has no strong, clear peak between 0.5 and 5 eV, but rises to 45 μm² per μm³ by 5 eV. The sphere's plasmon needs ε₁ near −3.5 and a small ε₂."]}, "run_times": {"this_property": ["r²SCAN single point with independent-particle optics (8 atoms, 384 k-points, 104 bands, k·p interpolation between the k-points): 2.0 min on 4 vCPUs (AMD EPYC)."]}}